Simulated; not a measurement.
{"formula": "CaZnO2", "space_group": "Pnma", "property": "lattice thermal conductivity", "of": {"temperature_K": 300}, "method": {"name": "the phonons' Boltzmann equation with three-phonon, four-phonon and isotope scattering, and wave-like tunnelling between branches, on forces from r²SCAN", "program": "The DFT code, phono3py 4.13 and FourPhonon 1.3, with our own scripts for the force constants", "known_error": "In our test of r²SCAN near 300 K on 44 crystals that are bonded in three dimensions, it lay typically 13% above single crystals' measured values and 50% above polycrystals', and one in ten was off by a factor of 2."}, "notes": ["The crystal is taken as perfectly ordered, and any mixing of its elements on one kind of site, as in a solid solution, would usually lower the conductivity, and greatly if their masses differ widely.", "The conductivity is a mean over directions, for the perfect lattice as it is at 0 K, whether or not that survives to this temperature.", "The force constants were fitted to the forces in 86 randomly displaced supercells, with Born charges found by perturbation theory with r²SCAN.", "The strongest bonds set the cubic forces' share, which says little of a loosely held atom.", "The carriers' medians are weighted by the heat that each mode carries, and that of the free path needn't be the product of the other two. These medians follow whichever modes still carry the heat, so more scattering can raise them.", "Branches are counted from the lowest at each wavevector.", "The phonons' mesh has 455 wavevectors, and a listed mode's share of the heat is that of all its equivalent wavevectors together. The modes nearest Γ also stand for the longer waves that the mesh misses, so their shares, and those of the lowest frequencies, depend on the mesh. The four-phonon rates are sampled at random, so the lifetime and share of a mode that is scattered mostly that way can be far off.", "Tunnelling between branches is in the conductivity, and is left out of the shares of the heat and of the medians.", "The grains' walls are taken to scatter every phonon. The values by axis within one grain have the bulk crystal's tunnelling.", "Wavevectors q are in the reciprocal axes of the conventional cell.", "The remaining notes are on the crystal's structure and ground state.", "The gap in r²SCAN is typically 20 to 30% too narrow, by our tests."], "values": {"conductivity_W_per_m_K": 3.6, "conductivity_by_axis_W_per_m_K": {"a": 2.7, "b": 5.1, "c": 2.9}, "isotopically_pure_conductivity_W_per_m_K": 3.6, "conductivity_in_100_nm_grains_W_per_m_K": 3.1, "conductivity_by_axis_within_one_100_nm_grain_W_per_m_K": {"a": 2.3, "b": 4.7, "c": 2.4}, "frequency_below_which_heat_is_carried_in_100_nm_grains_cm-1": {"50%": 146, "90%": 305}, "percent_of_heat_by_the_lowest_three_branches_in_100_nm_grains": 29, "lattice_thermal_diffusivity_mm2_per_s": 1.2, "isochoric_heat_capacity_MJ_per_m3_K": 2.9, "heat_carriers": {"median_free_path_nm": 4.3, "median_speed_km_per_s": 2.8, "median_lifetime_ps": 1.8, "percent_of_heat_capacity_that_carries_half_the_heat": 3.9}, "frequency_below_which_heat_is_carried_cm-1": {"50%": 127, "90%": 298}, "percent_of_heat_by_frequency_cm-1": {"0 to 50": 21, "50 to 100": 22, "100 to 150": 14, "150 to 200": 14, "200 to 250": 11, "250 to 300": 8, "300 to 350": 5, "over 350": 5}, "percent_of_heat_by_branch": {"1": 13, "2": 17, "3": 7, "4": 6, "5": 4, "6": 3, "7 to 48": 51}, "modes_that_carry_the_most_heat": [{"branch": 2, "at": "q = (1/7, 0, 1/5)", "equivalent_wavevectors": 4, "frequency_cm-1": 43, "speed_km_per_s": 4.1, "lifetime_ps": 17, "percent_of_heat": 3.0}, {"branch": 2, "at": "q = (0, 0, 1/5)", "equivalent_wavevectors": 2, "frequency_cm-1": 22, "speed_km_per_s": 3.5, "lifetime_ps": 45, "percent_of_heat": 2.4}, {"branch": 2, "at": "q = (1/7, 0, 0)", "equivalent_wavevectors": 2, "frequency_cm-1": 30, "speed_km_per_s": 3.5, "lifetime_ps": 26, "percent_of_heat": 2.1}, {"branch": 2, "at": "q = (1/7, 1/13, 1/5)", "equivalent_wavevectors": 8, "frequency_cm-1": 51, "speed_km_per_s": 3.6, "lifetime_ps": 7.8, "percent_of_heat": 1.9}, {"branch": 1, "at": "q = (1/7, 0, 1/5)", "equivalent_wavevectors": 4, "frequency_cm-1": 37, "speed_km_per_s": 3.4, "lifetime_ps": 15, "percent_of_heat": 1.9}, {"branch": 4, "at": "q = (0, 1/13, 1/5)", "equivalent_wavevectors": 4, "frequency_cm-1": 70, "speed_km_per_s": 6.1, "lifetime_ps": 5.0, "percent_of_heat": 1.8}, {"branch": 4, "at": "q = (0, 1/13, 0)", "equivalent_wavevectors": 2, "frequency_cm-1": 58, "speed_km_per_s": 5.6, "lifetime_ps": 8.3, "percent_of_heat": 1.6}, {"branch": 1, "at": "q = (0, 1/13, 0)", "equivalent_wavevectors": 2, "frequency_cm-1": 28, "speed_km_per_s": 3.5, "lifetime_ps": 17, "percent_of_heat": 1.4}], "heat_capacity_weighted_anharmonic_linewidth_percent_of_frequency": 3.9, "cubic_forces_at_classical_thermal_displacements_percent_of_harmonic": 19, "four_phonon_percent_of_heat_carrying_phonons_scattering": 17, "tunnelling_percent_of_conductivity": 15}, "structure": {"cell": {"a": 5.58, "b": 3.183, "c": 10.709}, "sites": [["Ca", "4c", 0.1255, 0.25, 0.1417], ["Zn", "4c", 0.3705, 0.25, 0.8887], ["O", "4c", 0.1081, 0.25, 0.7446], ["O", "4c", 0.2471, 0.25, 0.4803]], "relaxed_in": "r²SCAN", "starting_structure": "a calculated one from the Alexandria database"}, "ground_state": {"method": "r²SCAN", "program": "dft", "energy_above_hull_meV_per_atom": 34, "magnetic_order": "none"}, "notes_on_the_results": {"notes": ["The conductivity would be 23% higher without four-phonon scattering, and 1% lower in the relaxation-time approximation.", "Our own correction for the longest sound waves, which phono3py's mesh samples poorly, gives 9% of the conductivity.", "Tunnelling isn't calculated again for the mean values without four-phonon scattering, with one isotope of each element and in grains, but is held at 0.52 W/(m K).", "By the fitted force constants, the lowest optical mode at Γ is 52 cm⁻¹, moving the atoms mostly along a, with 70% of its kinetic energy on Zn, 20% on Ca and 11% on O; and the lowest mode of the waves that double the cell, at q = (0, 0, 1/2), is 38 cm⁻¹, moving the atoms mostly along a, with 58% of its kinetic energy on Zn, 25% on Ca and 17% on O. Under 40 cm⁻¹ the fit can be off by tens of cm⁻¹, and can hide a weak instability.", "A separate calculation of its harmonic spectrum, by frozen waves, found no imaginary mode at its own wavevectors."]}, "run_times": {"this_property": ["Drawing of randomly displaced supercells: 2 s on 4 vCPUs (AMD EPYC).", "r²SCAN single point, 64 runs: from 9 s (80 atoms, 4 k-points) to 24 s (80 atoms, 2×2×2 k-mesh) on 16 vCPUs (AMD EPYC), summing to 14 min.", "r²SCAN single point, 26 runs: from 18 s to 22 s (both of those: 48 atoms, 2×2×2 k-mesh) on 4 vCPUs (AMD EPYC), summing to 8.7 min.", "r²SCAN DFPT permittivity and Born charges with their ground state (16 atoms, 80 k-points, further k-points of its own for the field's response): 20 s on 16 vCPUs (AMD EPYC).", "phono3py and FourPhonon, phonon Boltzmann transport with three-phonon scattering and randomly sampled four-phonon processes, after a fit of force constants to given forces (16 atoms, 455 three-phonon q-points): 3.8 min on 16 vCPUs (Intel Xeon).", "Together these used 5.4 vCPU-hours."]}}